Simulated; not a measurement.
{"formula": "Cs2(O2)Cl", "space_group": "C2/m", "property": "magnetic ground state among collinear orders", "method": {"name": "r²SCAN+rVV10", "program": "dft", "known_error": "On insulators without a U in our tests, it told rightly whether a magnet has a net moment or is an antiferromagnet in 124 of 135, missed measured ordered moments by 0.4 μB on average, and gave an order to 9 of 22 that really have none. Its competing phases and elements may have used any of our builds. Put on one zero, their energies agreed within 0.13 meV per atom in nine of ten, but about one magnetic run in fifty ended in another state."}, "notes": ["The moments are spins alone, and a site's is that within a sphere whose radius is about 0.4 of its atom's shortest bond.", "Where the moments lie on non-metals, the gap in r²SCAN+rVV10 can be far narrower than a hybrid functional's."], "caution": "Some of these results are doubtful; see the notes after them.", "values": {"magnetic_order": "ferromagnetic", "kind_of_order_is_decided_in_this_method": false, "net_moment_μB_per_formula_unit": 1.0, "magnetisation_T": 0.089, "site_moments_μB": {"O": 0.32}, "list_of_orders": [{"order": "spins opposed in 1/3 of the O–O pairs at 4.88 Å, half at 5.14 Å and all at 7.14 Å", "energy_meV_per_magnetic_atom": -0.1}, {"order": "spins opposed in 1/3 of the O–O pairs at 4.88 Å, half at 5.14 Å and none at 7.14 Å", "energy_meV_per_magnetic_atom": -0.1}, {"order": "spins opposed in 2/3 of the O–O pairs at 4.88 Å, half at 5.14 Å and none at 7.14 Å", "energy_meV_per_magnetic_atom": -0.1}, {"order": "spins opposed in all of the O–O pairs at 4.88 Å, none at 5.14 Å and all at 7.14 Å", "energy_meV_per_magnetic_atom": -0.1}, {"order": "parallel spins", "energy_meV_per_magnetic_atom": 0}]}, "structure": {"cell": {"a": 9.331, "b": 5.739, "c": 5.533, "beta": 118.35}, "sites": [["Cs", "4i", 0.2643, 0, 0.7384], ["Cl", "2a", 0, 0, 0], ["O", "4i", 0.4345, 0, 0.3764]], "relaxed_in": "r²SCAN+rVV10", "starting_structure": "a calculated one from the Alexandria database"}, "ground_state": {"method": "r²SCAN+rVV10", "program": "dft", "energy_above_hull_meV_per_atom": 21}, "notes_on_the_results": {"notes": ["By their coarse meshes of k-points, the list's energies can be several meV off.", "The lowest orders that were compared lie within 1 meV per magnetic atom of each other, so in this method the crystal would order only below about 10 K, if at all, unless other pairs of spins couple more strongly.", "Another structure of this formula, one from Alexandria in space group P4/mbm, lies 12 meV per atom below the crystal.", "The magnetic order is undecided, since the lowest states are too close to rank with confidence. One of them has opposed spins and no net moment, and the values are for another.", "No state is clearly lower than this one, of those found from eight collinear starts. The list's distances and energies, per O, are from rougher runs with fewer k-points, on the structure relaxed from parallel spins. With the full k-points, and relaxed only where that promised a gain, the best other state lies 0.1 meV per O lower. That is so slight that parallel spins are shown by convention. The gap depends on the order: in r²SCAN+rVV10 and on the same k-points, another state, with opposed spins and no net moment, has a gap that is 0.12 eV wider. The list leaves out further states, from 0.0 up."]}}